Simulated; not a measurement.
{"formula": "V3Mo2Cr", "space_group": "Cmmm", "property": "orbital make-up of the electronic states", "method": {"name": "r²SCAN, with Löwdin's projections of the states", "program": "our DFT code", "known_error": "In our tests on 61 crystals, our DFT code and VASP agreed within 0.05 eV on a centre and 1 point on a share nine times in ten, but another choice of orbitals often changes a share by 10 to 60% of itself, and typically moves a centre by 0.1 eV, or by 0.3 for an early metal's d and 0.7 for a metal's p."}, "notes": ["Our DFT code projects the states on free atoms' orbitals, made orthogonal by Löwdin's method, and our own script averages over energy, so counts and shares are approximate.", "A shell's centre is the mean energy of the middle 80% of its filled states, over all its element's atoms, and its marks are the means around their 10% and 90% points. Its count includes its share of the bonds, so a formally empty shell has one too.", "Energies are from the Fermi level, and states are counted down to −17 eV. A shell may have gaps between its marks, so its centre is a mean and needn't be a level. Weight in a distant band can pull a mark far out, and the centre too.", "Densities of states are of both spins, and are converged to about 5%, except beside narrow peaks and in dips. Those at the Fermi level are averaged over about 0.1 eV, so beside a steep edge they take in its tail.", "The rest of the states lies in shells that aren't named, such as most elements' outer s, or in no orbital, as between the atoms. Most metals' empty p shells aren't projected on, so their neighbours' counts and shares take in part of that weight.", "The remaining notes are on the crystal's structure and ground state.", "r²SCAN puts the magnetic metals Cr, Fe and Co too low in energy beside many of their compounds, so one that has been made can seem unstable, most of all where that element is among its competing phases.", "r²SCAN can give a metal moments that are too large, or that the real one lacks, and can choose the wrong order."], "values": {"filled_shells": {"V 3d": {"electrons_per_atom": 3.9, "centre_eV": -1.61, "lower_mark_eV": -3.4, "upper_mark_eV": -0.4}, "Mo 4d": {"electrons_per_atom": 5.4, "centre_eV": -2.18, "lower_mark_eV": -3.8, "upper_mark_eV": -0.6}, "Cr 3d": {"electrons_per_atom": 5.1, "centre_eV": -1.67, "lower_mark_eV": -3.2, "upper_mark_eV": -0.5}}, "states_at_the_fermi_level_per_eV_per_atom": 0.79, "mean_states_per_eV_per_atom_in_ranges_from_the_fermi_level": {"−1.5 to 0 eV": 1.46, "−0.3 to 0 eV": 1.05, "0 to 0.3 eV": 0.58, "0 to 1.5 eV": 0.63}, "shares_at_the_fermi_level_percent": {"V 3d": 47, "Mo 4d": 22, "Cr 3d": 14, "the rest": 17}, "states_at_the_fermi_level_per_eV_per_atom_of_its_element": {"V 3d": 0.75, "Mo 4d": 0.53, "Cr 3d": 0.64}}, "structure": {"cell": {"a": 4.268, "b": 12.835, "c": 6.068}, "sites": [["V", "4k", 0, 0, 0.2527], ["V", "8n", 0, 0.3323, 0.2532], ["Mo", "2b", 0.5, 0, 0], ["Mo", "2c", 0.5, 0, 0.5], ["Mo", "4i", 0, 0.1667, 0], ["Cr", "4j", 0, 0.1693, 0.5]], "relaxed_in": "r²SCAN", "starting_structure": "a calculated one from the Alexandria database"}, "ground_state": {"method": "r²SCAN", "program": "our DFT code", "energy_above_hull_meV_per_atom": 42, "magnetic_order": "antiferromagnetic"}, "notes_on_the_results": {"notes": ["Within 1.5 eV of the Fermi level the density of states, per eV and atom and averaged over about 0.1 eV, is highest (1.69) at −0.70 eV. Within 1.5 eV of the Fermi level it is lowest (0.37) at +0.55 eV."]}, "run_times": {"this_property": ["Our DFT code, r²SCAN single point with density of states (24 atoms, 243 k-points, 1,536-point k-mesh for the density of states, spin-polarised): 3.8 min on 16 vCPUs (AMD EPYC)."]}}